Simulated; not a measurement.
{"formula": "TaMn2Pt9", "space_group": "P4/mmm", "property": "magnetic ground state among collinear orders", "method": {"name": "r²SCAN", "program": "dft", "known_error": "On metals of V to Ni other than oxides and halides in our tests, it told rightly whether a magnet has a net moment or is an antiferromagnet in 82 of 96, made strong magnets' net moments 14% too large on average, and gave moments to 13 of 22 that have no magnetic order. Its competing phases and elements may have used any of our builds. Put on one zero, their energies agreed within 0.13 meV per atom in nine of ten, but about one magnetic run in fifty ended in another state."}, "notes": ["The moments are spins alone, and a site's is that within a sphere whose radius is about 0.4 of its atom's shortest bond.", "A label such as Pt1 counts that element's sites, in the structure's order.", "The values with spin–orbit coupling rest on a further run, with no atom moved and the spins started along c. All the others leave it out.", "The polarisation is averaged over about 0.1 eV.", "Moments that are too large can reverse the polarisation's sign, as they do in iron.", "In our tests r²SCAN made most magnetic metals' net moments too large, a few by over half. A weak moment can be several times too large, and even a large one may not be real."], "caution": "Some of these results are doubtful; see the notes after them.", "structure": {"cell": {"a": 3.936, "c": 11.784}, "sites": [["Ta", "1a", 0, 0, 0], ["Mn", "2g", 0, 0, 0.3386], ["Pt", "1c", 0.5, 0.5, 0], ["Pt", "2e", 0, 0.5, 0.5], ["Pt", "2h", 0.5, 0.5, 0.3326], ["Pt", "4i", 0, 0.5, 0.1648]], "relaxed_in": "r²SCAN", "starting_structure": "a calculated one from the Alexandria database"}, "values": {"magnetic_order": "ferromagnetic", "kind_of_order_is_decided_in_this_method": false, "net_moment_μB_per_formula_unit": 9.83, "magnetisation_T": 0.63, "site_moments_μB": {"Mn": 4.15, "Pt1": 0.07, "Pt2": 0.26, "Pt3": 0.22, "Pt4": 0.13}, "spin_polarisation_at_fermi_level_percent": 21, "with_spin_orbit": {"sizes_of_spin_moments_μB": {"Mn": 4.14, "Pt": {"from": 0.07, "to": 0.25}}, "net_spin_moment_μB_per_formula_unit": 9.82}, "without_it_on_the_same_k_points": {"sizes_of_spin_moments_μB": {"Mn": 4.16, "Pt": {"from": 0.08, "to": 0.27}}, "net_spin_moment_μB_per_formula_unit": 9.99}, "list_of_orders": [{"order": "parallel spins", "energy_meV_per_magnetic_atom": 0}, {"order": "spins opposed in all of the Mn–Mn pairs at 3.80 Å, none at 3.94 Å and none at 7.98 Å", "energy_meV_per_magnetic_atom": 5.1}, {"order": "spins opposed in none of the Mn–Mn pairs at 3.80 Å, none at 3.94 Å and all at 7.98 Å", "energy_meV_per_magnetic_atom": 6.0}, {"order": "spins opposed in all of the Mn–Mn pairs at 3.80 Å, none at 3.94 Å and all at 7.98 Å", "energy_meV_per_magnetic_atom": 13.0}]}, "ground_state": {"method": "r²SCAN", "program": "dft", "energy_above_hull_meV_per_atom": 16}, "notes_on_the_results": {"notes": ["By their coarse meshes of k-points, the list's energies can be several meV off.", "The magnetic order is undecided, since the lowest states are too close to rank with confidence. One of them has opposed spins and no net moment, and the values are for another.", "This is the lowest state found from 13 collinear starts. The list's distances and energies, per Mn, are from rougher runs with fewer k-points, on the structure relaxed from parallel spins. With the full k-points, and relaxed only where that promised a gain, the best other state lies 2.8 meV per Mn higher. The list leaves out further states, from +15.0 up."]}}